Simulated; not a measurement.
{"formula": "CsLiCdP2O7", "space_group": "Pmc2_1", "property": "orbital make-up of the electronic states", "method": {"name": "r²SCAN, with Löwdin's projections of the states", "program": "our DFT code", "known_error": "In our tests on 61 crystals, our DFT code and VASP agreed within 0.05 eV on a centre and 1 point on a share nine times in ten, but another choice of orbitals often changes a share by 10 to 60% of itself, and typically moves a centre by 0.1 eV, or by 0.3 for an early metal's d and 0.7 for a metal's p."}, "notes": ["Our DFT code projects the states on free atoms' orbitals, made orthogonal by Löwdin's method, and our own script averages over energy, so counts and shares are approximate.", "A shell's centre is the mean energy of the middle 80% of its filled states, over all its element's atoms, and its marks are the means around their 10% and 90% points. Its count includes its share of the bonds, so a formally empty shell has one too.", "What a shell has below the lowest energy that is counted, as in the 2s bands of N, O and F, is left out, so its count can be short.", "In our tests against measurement (in arXiv:1505.05245 and arXiv:2007.11150), r²SCAN put the d states of Zn and Cd 1.6 to 3.2 eV too high.", "Energies are from the valence-band top, and states are counted down to −12 eV, or −17 for Cs 5p and Cd 4d. A shell may have gaps between its marks, so its centre is a mean and needn't be a level. Weight in a distant band can pull a mark far out, and the centre too.", "The shares of the highest filled and the lowest empty state are means over any states that are degenerate with them. Those within 0.3 eV can differ, since a flatter band nearby can outweigh that state.", "The empty d shell of Cs isn't projected on, so the other atoms' shares take in part of that weight.", "These states are calculated without spin–orbit coupling, which would split Cs 5p.", "The remaining notes are on the crystal's structure and ground state.", "The gap in r²SCAN is typically 20 to 30% too narrow, by our tests."], "caution": "Some of these results are doubtful; see the notes after them.", "structure": {"cell": {"a": 12.69, "b": 5.341, "c": 10.612}, "sites": [["Cs", "2a", 0, 0.0204, 0], ["Cs", "2b", 0.5, 0.4758, 0.2561], ["Li", "4c", 0.25, 0.479, 0.0134], ["Cd", "4c", 0.249, 0.0845, 0.7238], ["P", "4c", 0.1178, 0.4683, 0.2558], ["P", "4c", 0.3817, 0.0122, 0.498], ["O", "2a", 0, 0.4534, 0.8007], ["O", "2b", 0.5, 0.0637, 0.0414], ["O", "4c", 0.1202, 0.1848, 0.2571], ["O", "4c", 0.1379, 0.4106, 0.6278], ["O", "4c", 0.1894, 0.4064, 0.8527], ["O", "4c", 0.3123, 0.1735, 0.0694], ["O", "4c", 0.3594, 0.2746, 0.5469], ["O", "4c", 0.379, 0.0144, 0.8558]], "relaxed_in": "r²SCAN", "starting_structure": "a calculated one from the Materials Cloud three-dimensional crystals database, as copied in the data set Massive Atomic Diversity"}, "values": {"filled_shells": {"Cs 5p": {"electrons_per_atom": 6.0, "centre_eV": -5.82, "lower_mark_eV": -6.2, "upper_mark_eV": -4.7}, "Cd 4d": {"electrons_per_atom": 9.9, "centre_eV": -6.1, "lower_mark_eV": -6.8, "upper_mark_eV": -4.1}, "P 3p": {"electrons_per_atom": 1.1, "centre_eV": -4.92, "lower_mark_eV": -8.7, "upper_mark_eV": -2.3}, "O 2p": {"electrons_per_atom": 5.1, "centre_eV": -2.58, "lower_mark_eV": -6.2, "upper_mark_eV": -0.4}}, "shares_within_0.3_eV_of_the_valence_band_top_percent": {"O 2p": 94, "Cd 4d": 4, "the rest": 2}, "shares_within_0.3_eV_of_the_conduction_band_bottom_percent": {"O 2p": 8, "P 3p": 1, "the rest": 91}, "shares_of_the_highest_filled_state_percent": {"O 2p": 94, "Cd 4d": 4, "the rest": 1}, "shares_of_the_lowest_empty_state_percent": {"O 2p": 6, "P 3p": 1, "the rest": 93}}, "ground_state": {"method": "r²SCAN", "program": "our DFT code", "energy_above_hull_meV_per_atom": 0, "magnetic_order": "none"}, "notes_on_the_results": {"notes": ["The highest energy at which Cs 5p holds most of the states is −5.69 eV, with no empty range between that and the next filled states.", "The rest of the states lies in shells that aren't named, such as most elements' outer s, or in no orbital, as between the atoms. At the conduction-band bottom it is so large that the named shells are a poor description. Most metals' empty p shells aren't projected on, so their neighbours' counts and shares take in part of that weight."]}, "run_times": {"this_property": ["Our DFT code, r²SCAN single point with density of states (48 atoms, 45 k-points, 330-point k-mesh for the density of states): 2.8 min on 16 vCPUs (AMD EPYC)."]}}